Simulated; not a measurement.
{"formula": "SrCaZn2As3", "space_group": "C2/m", "property": "spin–orbit splittings at the band edges", "method": {"name": "r²SCAN with spin–orbit coupling", "program": "dft", "known_error": "In our tests on 11 semiconductors with no atom heavier than tellurium, r²SCAN's split-off energies were typically 5% under the measured ones (in Carrier and Wei, arXiv:cond-mat/0403409), while its gaps are usually too narrow, and its spin splittings have had only one test against measurement (Sakano et al., arXiv:1205.3005)."}, "notes": ["The bands, and so the gap, were made self-consistent with spin–orbit coupling, with no atom moved.", "The crystal has an inversion, which with time reversal keeps every level twofold, so no band's spins are split.", "Coordinates of k are in the reciprocal axes of the conventional cell."], "values": {"r²SCAN_gap_without_the_coupling_eV": 0.51, "r²SCAN_gap_with_the_coupling_eV": 0.49, "valence_top_at": "near k = (0.33, 0, 0.25)", "conduction_bottom_at": "near k = (0.17, 0, 0.23)", "valence_spin_splitting_meV": 0, "valence_spin_splitting_coefficient_α_eV_Å": 0, "conduction_spin_splitting_meV": 0, "conduction_spin_splitting_coefficient_α_eV_Å": 0}, "structure": {"cell": {"a": 15.886, "b": 4.252, "c": 11.813, "beta": 126.95}, "sites": [["Sr", "4i", 0.1065, 0, 0.449], ["Ca", "4i", 0.2332, 0, 0.8364], ["Zn", "4i", 0.0883, 0, 0.1475], ["Zn", "4i", 0.4571, 0, 0.1833], ["As", "4i", 0.1177, 0, 0.9623], ["As", "4i", 0.3488, 0, 0.7087], ["As", "4i", 0.4206, 0, 0.3712]], "relaxed_in": "r²SCAN", "starting_structure": "a calculated one, made by putting other elements into a structure from the Materials Project or the Crystallography Open Database and relaxing it with the learned potential PET-OMat"}, "ground_state": {"method": "r²SCAN", "program": "dft", "energy_above_hull_meV_per_atom": 3, "magnetic_order": "none"}, "notes_on_the_results": {"notes": ["Without the coupling, neither edge is a threefold level that lies clear of the other bands, so no split-off energy is given.", "The remaining notes are on the crystal's structure and ground state.", "At its size, the gap in r²SCAN is typically 20 to 40% too narrow, by our tests, and can be under half the real one."]}, "run_times": {"this_property": ["r²SCAN+SOC single point with band energies (14 atoms, 60 k-points, with a search for the band edges over many further k-points): 29 s on 16 vCPUs (AMD EPYC)."]}}